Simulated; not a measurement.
{"formula": "CsCu2F5", "space_group": "P2_1/c", "property": "orbital make-up of the electronic states", "method": {"name": "r²SCAN+U (U = 3 eV on Cu), with Löwdin's projections of the states", "program": "our DFT code", "known_error": "In our tests on eleven compounds of Cr to Ni, VASP's U, which acts on other orbitals than our DFT code's, gave the d states 1 to 9 points more of the valence edge, in one made the lowest empty state another band's, and moved the d states' centre up by up to 0.4 eV and the anion's p down by up to 0.6 in the five where those were compared, while another choice of orbitals often changes a share by 10 to 60% of itself."}, "notes": ["Our DFT code projects the states on free atoms' orbitals, made orthogonal by Löwdin's method, and our own script averages over energy, so counts and shares are approximate.", "A shell's centre is the mean energy of the middle 80% of its filled states, over all its element's atoms, and its marks are the means around their 10% and 90% points. Its count includes its share of the bonds, so a formally empty shell has one too.", "What a shell has below the lowest energy that is counted, as in the 2s bands of N, O and F, is left out, so its count can be short.", "Energies are from the valence-band top, and states are counted down to −12 eV, or −17 for Cs 5p. A shell may have gaps between its marks, so its centre is a mean and needn't be a level. Weight in a distant band can pull a mark far out, and the centre too.", "The U lowers the filled states of the shell that it acts on and raises the empty ones, so these figures depend on its size.", "The shares of the highest filled and the lowest empty state are means over any states that are degenerate with them. Those within 0.3 eV can differ, since a flatter band nearby can outweigh that state.", "The rest of the states lies in shells that aren't named, such as most elements' outer s, or in no orbital, as between the atoms. Most metals' empty p shells aren't projected on, so their neighbours' counts and shares take in part of that weight.", "The empty d shell of Cs isn't projected on, so the other atoms' shares take in part of that weight.", "These states are calculated without spin–orbit coupling, which would split Cs 5p.", "The remaining notes are on the crystal's structure and ground state.", "In our tests on five chlorides and bromides, the gap in r²SCAN with a U was up to 1.5 eV too narrow. We have tested no fluoride, whose gap may be several eV too narrow.", "r²SCAN+U can choose the wrong magnetic order, or give one to a crystal that really has none."], "caution": "The crystal's structure or ground state is in some doubt; see the notes after the results.", "values": {"filled_shells": {"Cs 5p": {"electrons_per_atom": 6.0, "centre_eV": -5.42, "lower_mark_eV": -5.9, "upper_mark_eV": -3.8}, "Cu 3d": {"electrons_per_atom": 9.1, "centre_eV": -2.83, "lower_mark_eV": -5.2, "upper_mark_eV": -0.9}, "F 2p": {"electrons_per_atom": 5.7, "centre_eV": -2.81, "lower_mark_eV": -5.2, "upper_mark_eV": -1.0}}, "shares_within_0.3_eV_of_the_valence_band_top_percent": {"Cu 3d": 57, "F 2p": 40, "the rest": 3}, "shares_within_0.3_eV_of_the_conduction_band_bottom_percent": {"Cu 3d": 77, "F 2p": 19, "the rest": 4}, "shares_of_the_highest_filled_state_percent": {"Cu 3d": 56, "F 2p": 41, "the rest": 3}, "shares_of_the_lowest_empty_state_percent": {"Cu 3d": 79, "F 2p": 17, "the rest": 5}}, "structure": {"cell": {"a": 7.129, "b": 7.395, "c": 11.025, "beta": 122.15}, "sites": [["Cs", "4e", 0.1233, 0.0275, 0.3808], ["Cu", "2a", 0, 0, 0], ["Cu", "2b", 0.5, 0, 0], ["Cu", "4e", 0.4968, 0.2323, 0.7631], ["F", "4e", 0.1892, 0.0278, 0.9281], ["F", "4e", 0.1934, 0.221, 0.1533], ["F", "4e", 0.1988, 0.6761, 0.6469], ["F", "4e", 0.4261, 0.5236, 0.2566], ["F", "4e", 0.4793, 0.7481, 0.5286]], "relaxed_in": "r²SCAN+U (U = 3 eV on Cu)", "starting_structure": "a measured one from the Crystallography Open Database"}, "ground_state": {"method": "r²SCAN+U", "program": "our DFT code", "energy_above_hull_meV_per_atom": 0, "magnetic_order": "antiferromagnetic"}, "notes_on_the_results": {"notes": ["The highest energy at which Cs 5p holds most of the states is −5.20 eV, with no empty range between that and the next filled states.", "The remaining notes are on the crystal's structure and ground state.", "The electrons with a U may settle in several states, and this is the lowest that a search found in this cell."]}, "run_times": {"this_property": ["Our DFT code, r²SCAN+U single point with density of states (32 atoms, 48 k-points, 384-point k-mesh for the density of states, spin-polarised): 4.5 min on 16 vCPUs (AMD EPYC)."]}}